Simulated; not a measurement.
{"formula": "Mg2CoRuSb2", "space_group": "Ibam", "property": "magnetic moments under pressure", "method": {"name": "r²SCAN, from cells of slightly less and more volume with the shape and atoms relaxed, at 0 K", "program": "dft", "known_error": "In our tests of r²SCAN on three strongly magnetic metals, the net moment's fall with pressure was within 12% of the measured one in two of them, but three times too small in YFe₂, and in 29 crystals whose d ln m/d ln V was 1 or more, another meta-GGA found no magnetic order in half, and typically differed by a factor of two in the rest."}, "notes": ["The values leave out spin–orbit coupling.", "The remaining notes are on the crystal's structure and ground state.", "r²SCAN puts the magnetic metals Cr, Fe and Co too low in energy beside many of their compounds, so one that has been made can seem unstable, most of all where that element is among its competing phases.", "r²SCAN can give a metal moments that are too large, or that the real one lacks, and can choose the wrong order."], "caution": "The crystal's structure or ground state is in some doubt; see the notes after the results.", "structure": {"cell": {"a": 5.987, "b": 12.379, "c": 6.104}, "sites": [["Mg", "8j", 0.2491, 0.3601, 0], ["Co", "4a", 0, 0, 0.25], ["Ru", "4b", 0.5, 0, 0.25], ["Sb", "8j", 0.2397, 0.1239, 0]], "relaxed_in": "r²SCAN", "starting_structure": "a calculated one from the Alexandria database"}, "values": {"log_moment_slope_with_log_volume": 2.34, "hydrostatic_bulk_modulus_GPa": 88.8}, "ground_state": {"method": "r²SCAN", "program": "dft", "energy_above_hull_meV_per_atom": 73, "magnetic_order": "antiferromagnetic", "kind_of_order_is_decided_in_this_method": false}, "notes_on_the_results": {"notes": ["With 2% less and more volume (steps of 0.02 in ln V), and the shape and atoms relaxed, in the same magnetic order, the pressure changes by +1.86 and −1.69 GPa, which is a bulk modulus of 88.8 GPa. Each 1% of volume changes a by 0.32%, b by 0.35% and c by 0.33%.", "The integral of the spin density's size, which is 0.20 μB per atom, changes by −4.61% when squeezed and by +4.76% when stretched, so d ln m/d ln V is 2.34.", "The remaining notes are on the crystal's structure and ground state.", "The magnetic order is undecided, since the lowest states are too close to rank with confidence."]}, "run_times": {"this_property": ["r²SCAN relaxation in a fixed cell, 7 runs (24 atoms, 240 k-points, spin-polarised): from 98 s (2 steps) to 4.0 min (4 steps) on 16 vCPUs, summing to 17 min."]}}